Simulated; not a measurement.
{"formula": "CoB", "space_group": "Pnma", "property": "surface energy and work function", "of": {"face": "(2 1 0)", "termination": "B, with Co at 0.16 Å beneath it as cut"}, "method": {"name": "r²SCAN on a slab", "program": "dft", "known_error": "In our r²SCAN tests, work functions were 0.2 eV too low on average and up to 0.7 (37 faces of 16 crystals), and five elements' mean surface energies within 21% of measurement; compounds' are untested."}, "notes": ["The slab has no spin, so any moment that Co would take up at the face is left out.", "The surface stress is rough: in our test on one face of a metal, it went from 0.8 to 1.9 N/m with the mesh and the thickness.", "The cut breaks 38.9 Co–B (2.06 to 2.13 Å), 32.4 Co–Co (2.57 to 2.73 Å) and 6.5 B–B (1.84 Å) bonds per nm², for the two new faces together.", "The slab is bare and stoichiometric. A learned potential (PET-OMat) chose its cut and starting positions, from which r²SCAN relaxed it. A reconstruction may have been missed, and no other thickness was tried."], "caution": "The crystal's structure or ground state is in some doubt; see the notes after the results.", "structure": {"cell": {"a": 5.114, "b": 3.044, "c": 3.881}, "sites": [["Co", "4c", 0.1772, 0.25, 0.1276], ["B", "4c", 0.0322, 0.25, 0.6251]], "relaxed_in": "r²SCAN", "starting_structure": "a measured one from the Crystallography Open Database", "slab": {"atoms": 48, "thickness_A": 11.7, "surface_cell": {"a": 3.88, "b": 7.95, "gamma": 90.0}}}, "values": {"surface_energy_J_per_m2": 2.43, "work_function_eV": 5.33, "tensile_surface_stress_averaged_over_directions_N_per_m": 4.7, "outer_atoms_move_out_from_slab_middle_A": {"B": -0.09}}, "ground_state": {"method": "r²SCAN", "program": "dft", "energy_above_hull_meV_per_atom": 0, "magnetic_order": "none"}, "notes_on_the_results": {"notes": ["The remaining notes are on the crystal's structure and ground state.", "The ground state's bands, in r²SCAN, touch or overlap only slightly, and that functional can close a real gap."]}, "run_times": {"this_property": ["The learned potential PET-OMat, first guess at the structure, which DFT may not use (8 atoms): 11 s on 4 vCPUs (AMD EPYC).", "The learned potential PET-OMat, screening and relaxations of candidate slabs, 3 runs (at most 112 atoms): from 36 s (1 face) to 3.3 min (14 faces) on 16 vCPUs (AMD EPYC), summing to 4.9 min.", "r²SCAN relaxation in a fixed cell, 4 runs (cell with vacuum): from 40 s (24 atoms, 96 k-points, 4 steps) to 3.8 min (24 atoms, 96 k-points, 8 steps) on 16 vCPUs, summing to 9.7 min.", "r²SCAN single point, 7 runs: from 11 s (8 atoms, 3,332 k-points) to 45 s (24 atoms, 252 k-points, cell with vacuum) on 16 vCPUs, summing to 3.0 min.", "Together these used 4.7 vCPU-hours.", "These runs were for 4 cuts of its faces together."]}}